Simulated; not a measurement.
{"formula": "Mg6SeS5", "space_group": "C2/m", "property": "point defect", "of": {"defect": "N on S's site", "site": ["S", "4g", 0, 0.3336, 0]}, "method": {"name": "HSE06 supercell at one k-point, with the atoms held where r²SCAN left them after a search in PBEsol, and corrected for its size", "program": "VASP 6.6.1, with our DFT code for the band gap and the permittivities, and pydefect 0.10.1 for the correction", "known_error": "Only two deep acceptors' levels were checked, which were 0.06 and 0.13 eV deeper than measured; it binds localised holes less deeply than our study in r²SCAN, by up to 2 eV in the widest gaps."}, "notes": ["Only the nearest neighbours are listed, so longer bonds may be left out.", "The remaining notes are on the crystal's structure and ground state.", "The gap in r²SCAN is typically 20 to 30% too narrow, by our tests."], "caution": "Some of these results are doubtful; see the notes after them.", "structure": {"cell": {"a": 6.43, "b": 11.138, "c": 6.428, "beta": 109.47}, "sites": [["Mg", "4i", 0.2568, 0, 0.7463], ["Mg", "8j", 0.245, 0.3293, 0.7475], ["Se", "2a", 0, 0, 0], ["S", "2d", 0, 0.5, 0.5], ["S", "4g", 0, 0.3336, 0], ["S", "4h", 0, 0.1667, 0.5]], "relaxed_in": "r²SCAN", "starting_structure": "a calculated one from the Alexandria database"}, "values": {"host_band_gap_eV": 3.54, "stable_charges": null, "transition_levels": [{"charges": "+1/-1", "above_valence_band_eV": null, "below_conduction_band_eV": null}]}, "ground_state": {"method": "r²SCAN", "program": "our DFT code", "energy_above_hull_meV_per_atom": 9, "magnetic_order": "none"}, "notes_on_the_results": {"notes": ["Charges from +1 to −1 were calculated, in a supercell of 48 atoms whose images lie 9.8 Å apart. There, at one mean-value k-point, away from Γ, VASP relaxed ten defect structures with PBEsol, and then, with r²SCAN, the best at each charge that the defect held. A relaxation stops, often at its first step in the second functional, once it is predicted to gain under 4 meV more in the first or 8 meV in the second, and that gain is counted. One that runs out of steps may have up to 50 meV left. The size correction (after Kumagai and Oba) uses a static permittivity of 15.3. Of three sites it is on the one that is lowest at a charge of −1, by 0.04 and 0.05 eV in PBEsol. Its other charges were started only there, and on another site its levels may differ.", "VASP then ran HSE06 on three of the defect's structures and on the perfect cell, with the atoms held. Those are the states that were stable in r²SCAN or might become so, and the hybrid hasn't tested any other charge. The valence-band top is the perfect cell's highest level, moved by r²SCAN's step from its k-point to the true top, and the gap of 3.5 eV is HSE06's by our DFT code.", "As the Fermi level rises through the gap, the defect's charge seems to go from +1 to −1. (+1/−1) isn't settled: at a charge of 0, the study in r²SCAN, with self-interaction taken out, traps its hole, and the hybrid binds it less than that study does, and by under 0.6 eV if at all, on a structure from that study. Whatever that state's energy, the charges +1 and −1 cross 0.32 eV above the valence-band top and 3.22 eV below the conduction-band bottom, so the acceptor level is at least that deep. The charge of +1 may not be stable at all, since the state at a charge of 0 may lie lower.", "Counting from the valence-band top, the study from r²SCAN's energies, in the same gap, has (+1/0) unsettled at 0.08 eV; (0/−1) at 0.50 eV. That study's energy at a charge of 0 isn't plain r²SCAN's, whose self-interaction tends to spread a carrier. The trapped hole's energy is taken from its orbital, as calculated in the same structure without that carrier.", "At a charge of −1, it has 6 Mg at 2.21 to 2.25 Å, where S had 6 Mg at 2.61 Å. At a charge of +1, it has 1 S at 1.89 Å and 4 Mg at 2.15 to 2.28 Å, where S had 6 Mg at 2.61 Å (of which 2 Mg are now 3.83 to 3.86 Å away), and lies 1.2 Å off the site.", "With self-interaction taken out, the study in r²SCAN traps a hole 0.50 eV from the valence-band top, at a charge of 0. Methods can differ by half an eV or more on such a carrier, even on one structure.", "These further numbers aren't settled. A state at a charge of 0 isn't counted, since a carrier is bound less than in r²SCAN with its self-interaction taken out. If it is counted, then by HSE06's own states, at +1, 0 and −1, the metastable (0/−1) lies 0.22 eV above the valence-band top.", "HSE06 often makes so wide a gap too narrow, by a few tenths of an eV or, in the widest, by over 2 eV, so levels may lie further from one edge or both than is given, and one just inside the true gap may be missed."]}, "run_times": {"this_property": ["Our DFT code, r²SCAN single point (12 atoms, 36 k-points): 8 s on 4 vCPUs (AMD EPYC).", "Our DFT code, HSE06 single point with band energies (12 atoms, 3×3×3 k-mesh, bands at 3 k-points): 40 s on 16 vCPUs (AMD EPYC).", "Our DFT code, r²SCAN single point with band energies (12 atoms, 100 k-points, bands at 4 k-points): 9 s on 4 vCPUs (AMD EPYC).", "Our DFT code, r²SCAN DFPT Γ-point phonons, permittivity and Born charges with their ground state (12 atoms, 36 k-points, further k-points of its own for the field's response): 37 s on 16 vCPUs (AMD EPYC).", "pydefect, finite-size charge corrections, 19 runs: 1 to 2 s each on 4 vCPUs, summing to 32 s.", "Its runs, timed or not, include those on the perfect crystal, and the semilocal search for the defect's structures."]}}